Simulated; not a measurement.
{"material": "A free film of monoclinic (P2₁/c) Hf0.5Zr0.5O2 with (-111) faces, 6 layers of cations thick, in a 2×1 cell, at its crystal's own lattice, bare, doped with 1 × (2 Y for Hf and 1 O vacancy) in the cell", "series": ["A free film of monoclinic (P2₁/c) Hf0.5Zr0.5O2 with (-111) faces, 6 layers of cations thick, at its crystal's own lattice, bare, doped with 1 × (2 Y for Hf and 1 O vacancy) in the cell. What changes is the cell, in which a larger one dilutes the dopants.", "A free film of a compound in the phase monoclinic (P2₁/c) with (-111) faces, 6 layers of cations thick, in a 2×1 cell, at its crystal's own lattice, bare, doped with 1 × (2 Y for the host's cation and 1 O vacancy) in the cell. What changes is the compound.", "A free film of monoclinic (P2₁/c) Hf0.5Zr0.5O2 with (-111) faces, 6 layers of cations thick, in a 2×1 cell, at its crystal's own lattice, bare, doped with 1 × (a dopant's neutral group) in the cell. What changes is the dopant.", "A free film of Hf0.5Zr0.5O2, 6 layers of cations thick, with 8 in each, at its crystal's own lattice, doped with 1 × (2 Y for Hf and 1 O vacancy) in the cell. What changes is the phase and its face."], "method": "Plane-wave PAW DFT in VASP 6.6.1, with static nuclei and a 600 eV cutoff, on a neutral periodic film of Zr24Hf22Y2O95 with 14 Å of vacuum and a dipole correction. It was cut from the crystal's r²SCAN+rVV10 structure (indexed on a cell of 5.107, 5.209 and 5.268 Å at 90.0°, 99.2° and 90.0°), with a face of 13.452 × 7.295 Å at 63.6°. Hf and Zr fill alternate planes, which cross the film. Energies are on a 1×1 k-mesh that is shifted off Γ. Levels are on a 1×2 one with Γ, which can miss a band's edge, and so are HSE06's energies, as differences from r²SCAN+rVV10's. One-shot HSE06 is HSE06's energy and levels on r²SCAN+rVV10's orbitals, without self-consistency. There is no vibrational energy, substrate or electrode. The cell has 48 cation sites, 8 in each layer, so the dopants aren't dilute. At each depth the learned potential PET-MAD, with an electrostatic term of ours, searched their sites and surroundings, from the undoped film's r²SCAN+rVV10 structure. The dopants stay in the named layers of cations, or for an anion beside them, and anything that only balances their charge may lie about a layer further. The middle is only 2 layers under a face's, so it isn't the bulk. It is both central layers, which dopants may share, so the sign of the vacuum's step there can depend on which the search took. A dopant may also take a Zr's place, and that Zr then takes a nearby Hf's in its layer. r²SCAN+rVV10 relaxed the lowest few, with every atom free and steps from PET-MAD, and the other functionals' values are single points on the lowest that keeps the phase, or failing that the lowest. For the solution energy the undoped film takes up 2 cations of bixbyite Y2O3 and gives off 2 cations of monoclinic HfO2. By our own mark, a doped film keeps its phase if the bonds of the half of its cations that lie furthest from the dopants are, as vectors, within 0.16 Å of the undoped film's on average.", "known_errors": ["r²SCAN+rVV10's segregation energies, against 4 estimated from annealed surfaces (Y in ZrO2 and Al2O3, Ca in MgO and Mg in Al2O3): 143% off on average (our mark is 50%), and 3 are too large in size; 4 of 4 have the right sign. This missed our marks. Their trends across dopants, and the solution energies, are unchecked.", "The crystals' ionisation energies in HSE06, one-shot or self-consistent, against 9 from photoemission on oxides and GaN: 7% off on average (our mark is 10%), and 3 are too large in size; the changes between them are 71% off (mark 50%), and 24 of 27 go the right way. This missed our marks.", "A search with twice the effort, from another seed, found a lower form, by over 0.05 eV a cell, in 3 of 35 of the dopants' depths that keep their phase. The largest gain was 1.05 eV a cell, or 70% of their mean solution energy.", "In PBEsol, Quantum ESPRESSO's energies for each area differ from VASP's by 1.1% on average, in 82 of our bare films.", "On average over the 306 of our bare Hf0.5Zr0.5O2 films that had both, one-shot HSE06 differs from self-consistent HSE06 by 0.2% in the energy for each area, +0.05 eV (+0.6%) in the ionisation energy and +0.13 eV (+2.4%) in the gap.", "A dopant's own empty level may be further off. One-shot gaps are wider than self-consistent ones by 10% in TiO2, 32% in CeO2, and within 5% of them in our other compounds that had both.", "A doped film often has several nearly tied forms, and which is lowest can change the vacuum's step by 1 eV, or as much as its whole size."], "doubts": ["Some of these results are doubtful; see the notes after them."], "thickness_at_the_crystal's_density_nm": 1.89, "segregation_energy_eV_per_Y": {"about": "The film's energy with the dopants there, over that with them in its middle.", "in the top layer": {"r²SCAN+rVV10": -1.234, "r²SCAN": -1.154, "PBEsol": -1.095, "LDA": -1.175, "one-shot HSE06": -1.1, "methods_agree_on_the_sign": "yes"}, "in the second layer": {"r²SCAN+rVV10": -0.344, "r²SCAN": -0.288, "PBEsol": -0.272, "LDA": -0.338, "one-shot HSE06": -0.268, "methods_agree_on_the_sign": "yes"}}, "about_the_edges": "Against the vacuum beside each face. The film's own edges are its last filled and first empty levels, wherever in the film they lie.", "the_undoped_film's_own_edges_eV": {"r²SCAN+rVV10": {"top": {"ionisation_energy": 6.82, "electron_affinity": 2.88}, "bottom": {"ionisation_energy": 6.83, "electron_affinity": 2.89}, "gap": 3.94}, "one-shot HSE06": {"top": {"ionisation_energy": 7.57, "electron_affinity": 2.43}, "bottom": {"ionisation_energy": 7.59, "electron_affinity": 2.44}, "gap": 5.14}}, "about_the_sites": "Coordinations are Hoppe's effective ones, with their weighted bond lengths, and charges are Bader's. A vacancy's place is the undoped film's O site that is left over when the others are paired with the doped film's anions. Those often move so that two or more sites share the vacancy, and another of them, a few Å away, could then as well have been given.", "with_the_dopants": {"in the top layer": {"search": "PET-MAD relaxed 835 starts, of which 0 left the phase, and r²SCAN+rVV10 relaxed 3. Of PET-MAD's starts, 3 came from the forms that like dopants or hosts take. The others ended +0.07 and +0.16 eV from this one.", "r²SCAN+rVV10_change_in_the_bonds_far_from_them_A": 0.01, "that_change_in_each_layer_from_the_top_A": [0.26, 0.06, 0.02, 0.01, 0.01, 0.0], "solution_energy_eV_per_Y": {"r²SCAN+rVV10": -0.437, "r²SCAN": -0.383, "PBEsol": -0.398, "LDA": -0.488, "one-shot HSE06": -0.386, "methods_agree_on_the_sign": "yes"}, "change_from_the_undoped_film_in_the_top's_vacuum_over_the_bottom's_eV": {"r²SCAN+rVV10": -0.53, "r²SCAN": -0.53, "PBEsol": -0.51, "LDA": -0.51}, "the_film's_own_edges_eV": {"r²SCAN+rVV10": {"top": {"ionisation_energy": 6.3, "electron_affinity": 2.35}, "bottom": {"ionisation_energy": 6.84, "electron_affinity": 2.89}, "gap": 3.95}, "one-shot HSE06": {"top": {"ionisation_energy": 7.05, "electron_affinity": 1.9}, "bottom": {"ionisation_energy": 7.59, "electron_affinity": 2.44}, "gap": 5.15}}, "r²SCAN+rVV10_sites": [{"what": "Y", "depth_under_the_top_layer_A": -0.24, "coordination": 5.9, "bond_A": 2.293, "bader_charge_e": 2.25}, {"what": "Y", "depth_under_the_top_layer_A": -0.35, "distances_to_those_before_A": [3.91], "coordination": 4.9, "bond_A": 2.216, "bader_charge_e": 2.23}, {"what": "O vacancy", "depth_under_the_top_layer_A": -1.23, "distances_to_those_before_A": [3.72, 2.17]}]}, "in the second layer": {"search": "PET-MAD relaxed 914 starts, of which 0 left the phase, and r²SCAN+rVV10 relaxed 5. Of PET-MAD's starts, 4 came from the forms that like dopants or hosts take. The others ended +0.34, +0.36, +0.40 and +0.57 eV from this one.", "r²SCAN+rVV10_change_in_the_bonds_far_from_them_A": 0.03, "that_change_in_each_layer_from_the_top_A": [0.46, 0.27, 0.11, 0.05, 0.02, 0.01], "solution_energy_eV_per_Y": {"r²SCAN+rVV10": 0.454, "r²SCAN": 0.483, "PBEsol": 0.425, "LDA": 0.349, "one-shot HSE06": 0.446, "methods_agree_on_the_sign": "yes"}, "change_from_the_undoped_film_in_the_top's_vacuum_over_the_bottom's_eV": {"r²SCAN+rVV10": -0.32, "r²SCAN": -0.32, "PBEsol": -0.29, "LDA": -0.29}, "the_film's_own_edges_eV": {"r²SCAN+rVV10": {"top": {"ionisation_energy": 6.5, "electron_affinity": 2.56}, "bottom": {"ionisation_energy": 6.83, "electron_affinity": 2.89}, "gap": 3.94}, "one-shot HSE06": {"top": {"ionisation_energy": 7.25, "electron_affinity": 2.08}, "bottom": {"ionisation_energy": 7.58, "electron_affinity": 2.41}, "gap": 5.17}}, "r²SCAN+rVV10_sites": [{"what": "Y", "depth_under_the_top_layer_A": 2.98, "coordination": 6.7, "bond_A": 2.279, "bader_charge_e": 2.24}, {"what": "Y", "depth_under_the_top_layer_A": 2.8, "distances_to_those_before_A": [3.85], "coordination": 6.8, "bond_A": 2.261, "bader_charge_e": 2.24}, {"what": "O vacancy", "depth_under_the_top_layer_A": -0.32, "distances_to_those_before_A": [4.82, 4.86]}]}, "in the middle": {"search": "PET-MAD relaxed 870 starts, of which 0 left the phase, and r²SCAN+rVV10 relaxed 5. Of PET-MAD's starts, 5 came from the forms that like dopants or hosts take. The others ended +0.03, +0.06, +0.26 and +0.29 eV from this one.", "r²SCAN+rVV10_change_in_the_bonds_far_from_them_A": 0.02, "that_change_in_each_layer_from_the_top_A": [0.0, 0.01, 0.04, 0.27, 0.09, 0.05], "solution_energy_eV_per_Y": {"r²SCAN+rVV10": 0.797, "r²SCAN": 0.771, "PBEsol": 0.697, "LDA": 0.687, "one-shot HSE06": 0.714, "methods_agree_on_the_sign": "yes"}, "change_from_the_undoped_film_in_the_top's_vacuum_over_the_bottom's_eV": {"r²SCAN+rVV10": 0.18, "r²SCAN": 0.18, "PBEsol": 0.16, "LDA": 0.16}, "the_film's_own_edges_eV": {"r²SCAN+rVV10": {"top": {"ionisation_energy": 6.88, "electron_affinity": 3.14}, "bottom": {"ionisation_energy": 6.71, "electron_affinity": 2.97}, "gap": 3.74}, "one-shot HSE06": {"top": {"ionisation_energy": 7.63, "electron_affinity": 2.7}, "bottom": {"ionisation_energy": 7.47, "electron_affinity": 2.53}, "gap": 4.93}}, "r²SCAN+rVV10_sites": [{"what": "Y", "depth_under_the_top_layer_A": 9.39, "coordination": 5.9, "bond_A": 2.222, "bader_charge_e": 2.22}, {"what": "Y", "depth_under_the_top_layer_A": 9.2, "distances_to_those_before_A": [3.51], "coordination": 6.7, "bond_A": 2.278, "bader_charge_e": 2.24}, {"what": "O vacancy", "depth_under_the_top_layer_A": 9.75, "distances_to_those_before_A": [2.03, 4.2]}]}}, "r²SCAN+rVV10_structure_with_the_dopants_in_the_top_layer": {"cell_A": [[13.452, 0.0, 0.0], [3.239, 6.537, 0.0], [0.0, 0.0, 32.2]], "fractional_positions": {"O": "0.2325 0.8538 0.7833; 0.6703 0.4992 0.7729; 0.9293 0.9717 0.7713; 0.4092 0.9996 0.7707; 0.1865 0.5086 0.7663; 0.5430 0.1674 0.7616; 0.9096 0.5661 0.7568; 0.0446 0.1709 0.7550; 0.4033 0.5285 0.7463; 0.7417 0.1697 0.7229; 0.2418 0.1807 0.7218; 0.5142 0.6968 0.7161; 0.0258 0.7070 0.7128; 0.7214 0.7981 0.7100; 0.1943 0.8346 0.7046; 0.3931 0.2399 0.6870; 0.8920 0.2394 0.6853; 0.5719 0.3548 0.6743; 0.0709 0.3593 0.6739; 0.3469 0.8826 0.6664; 0.8536 0.8837 0.6648; 0.6919 0.5291 0.6536; 0.1953 0.5247 0.6512; 0.5565 0.9042 0.6439; 0.0551 0.9029 0.6363; 0.3945 0.5504 0.6259; 0.8946 0.5530 0.6256; 0.6751 0.0741 0.6208; 0.1742 0.0794 0.6195; 0.3574 0.1877 0.6084; 0.8514 0.2010 0.6075; 0.5450 0.6011 0.5874; 0.0473 0.5906 0.5853; 0.7242 0.7245 0.5764; 0.2252 0.7249 0.5753; 0.5034 0.2492 0.5693; 0.0017 0.2501 0.5685; 0.8469 0.8943 0.5558; 0.3460 0.8952 0.5552; 0.7074 0.2690 0.5411; 0.2084 0.2691 0.5407; 0.5472 0.9194 0.5282; 0.0470 0.9188 0.5277; 0.3289 0.4414 0.5219; 0.8272 0.4429 0.5217; 0.5049 0.5654 0.5100; 0.0040 0.5667 0.5092; 0.6995 0.9605 0.4894; 0.1986 0.9625 0.4890; 0.3779 0.0899 0.4778; 0.8771 0.0909 0.4778; 0.6550 0.6161 0.4712; 0.1557 0.6156 0.4707; 0.4992 0.2608 0.4576; 0.9985 0.2613 0.4574; 0.3605 0.6346 0.4429; 0.8600 0.6347 0.4424; 0.6996 0.2855 0.4303; 0.1998 0.2849 0.4302; 0.4808 0.8079 0.4240; 0.9804 0.8083 0.4239; 0.6575 0.9327 0.4119; 0.1576 0.9323 0.4117; 0.3502 0.3305 0.3911; 0.8500 0.3302 0.3910; 0.5312 0.4552 0.3801; 0.0312 0.4551 0.3800; 0.8073 0.9838 0.3731; 0.3075 0.9836 0.3730; 0.6528 0.6259 0.3601; 0.1528 0.6258 0.3600; 0.5130 0.0031 0.3453; 0.0129 0.0031 0.3452; 0.3542 0.6524 0.3322; 0.8541 0.6525 0.3322; 0.6330 0.1768 0.3255; 0.1330 0.1765 0.3255; 0.3108 0.2887 0.3134; 0.8106 0.2889 0.3134; 0.5079 0.6927 0.2939; 0.0078 0.6929 0.2939; 0.6834 0.8289 0.2832; 0.1835 0.8288 0.2831; 0.9593 0.3548 0.2769; 0.4594 0.3548 0.2769; 0.3005 0.9958 0.2540; 0.8005 0.9958 0.2540; 0.1664 0.3563 0.2432; 0.6664 0.3562 0.2432; 0.5124 0.0290 0.2336; 0.0124 0.0291 0.2336; 0.7826 0.5387 0.2304; 0.2827 0.5386 0.2304; 0.4702 0.6687 0.2167; 0.9701 0.6686 0.2167", "Y": "0.5919 0.8330 0.7556; 0.8562 0.3063 0.7522", "Hf": "0.1038 0.8518 0.7551; 0.5794 0.3877 0.7394; 0.7536 0.2202 0.6575; 0.2536 0.2129 0.6571; 0.7327 0.7667 0.6459; 0.2317 0.7690 0.6429; 0.4051 0.5853 0.5594; 0.9039 0.5839 0.5589; 0.3848 0.1338 0.5458; 0.8844 0.1343 0.5456; 0.5580 0.9502 0.4613; 0.0574 0.9513 0.4610; 0.5369 0.5012 0.4482; 0.0366 0.5009 0.4479; 0.7097 0.3171 0.3640; 0.2098 0.3170 0.3640; 0.6914 0.8629 0.3494; 0.1915 0.8627 0.3493; 0.8657 0.6821 0.2616; 0.3657 0.6820 0.2616; 0.3420 0.2409 0.2527; 0.8420 0.2409 0.2527", "Zr": "0.3576 0.2925 0.7482; 0.0815 0.4005 0.7390; 0.3333 0.8476 0.7384; 0.8594 0.8483 0.7304; 0.5113 0.6690 0.6501; 0.0174 0.6647 0.6463; 0.9917 0.2161 0.6360; 0.4947 0.2144 0.6359; 0.6681 0.0310 0.5515; 0.1666 0.0338 0.5510; 0.6464 0.5824 0.5384; 0.1474 0.5823 0.5370; 0.8194 0.3989 0.4533; 0.3205 0.3975 0.4533; 0.7989 0.9475 0.4399; 0.2991 0.9475 0.4398; 0.4727 0.7662 0.3554; 0.9725 0.7663 0.3554; 0.9509 0.3181 0.3424; 0.4511 0.3182 0.3424; 0.6218 0.1328 0.2609; 0.1217 0.1328 0.2609; 0.5976 0.6831 0.2434; 0.0976 0.6831 0.2434"}}, "notes_on_the_results": {"doubts": ["PET-MAD hasn't shown that the film with the dopants in the second layer returns to its phase with the host's own atoms put back, so its values may include a lasting rearrangement of the host.", "With the dopants in the second layer, the O vacancy has ended at or partly at the top face, so the values there include its own segregation."]}, "run_times": ["a crystal's r²SCAN+rVV10 relaxation in VASP, with steps from PET-MAD, 2 runs (12 atoms): 255 to 473 s each on 16 vCPUs (AMD EPYC).", "a search of the faces with the learned potential PET-MAD, 4 runs (72 to 144 atoms): 281 to 2,001 s each on 16 vCPUs (AMD EPYC, Intel Xeon).", "a film's r²SCAN+rVV10 relaxation in VASP, with steps from PET-MAD (72 atoms): 932 s on 16 vCPUs (AMD EPYC).", "a film's r²SCAN+rVV10 relaxation in VASP, with steps from PET-MAD, 14 runs (143 to 144 atoms): 1,238 to 4,405 s each on 32 vCPUs (AMD EPYC, Intel Xeon).", "a search of the dopants' sites with the learned potential PET-MAD, 12 runs (143 atoms): 542 to 1,012 s each on 32 vCPUs (AMD EPYC, Intel Xeon).", "a search of the dopants' sites with the learned potential PET-MAD, 3 runs (143 atoms): 101 to 170 s each on 8 vCPUs (AMD EPYC, Intel Xeon).", "a film's single points in VASP, in r²SCAN+rVV10, r²SCAN, PBEsol and the LDA, with Bader's charges by critic2, 4 runs (143 to 144 atoms): 3,179 to 8,044 s each on 32 vCPUs (AMD EPYC, Intel Xeon).", "a film's one-shot HSE06 single point in VASP, after one in r²SCAN+rVV10, 4 runs (143 to 144 atoms): 3,457 to 5,331 s each on 32 vCPUs (AMD EPYC, Intel Xeon).", "a crystal's single points in VASP, in r²SCAN+rVV10, r²SCAN, PBEsol and the LDA, with Bader's charges by critic2 (24 atoms): 302 s on 8 vCPUs (AMD EPYC).", "a crystal's one-shot HSE06 single point in VASP, after one in r²SCAN+rVV10, 2 runs (24 to 40 atoms): 278 to 751 s each on 16 vCPUs (AMD EPYC).", "a crystal's r²SCAN+rVV10 relaxation in VASP, with steps from PET-MAD (40 atoms): 1,171 s on 32 vCPUs (AMD EPYC).", "a crystal's single points in VASP, in r²SCAN+rVV10, r²SCAN, PBEsol and the LDA, with Bader's charges by critic2 (40 atoms): 1,337 s on 32 vCPUs (AMD EPYC).", "a crystal's single points in VASP, in r²SCAN+rVV10, r²SCAN, PBEsol and the LDA, with Bader's charges by critic2 (12 atoms): 176 s on 16 vCPUs (AMD EPYC).", "a crystal's one-shot HSE06 single point in VASP, after one in r²SCAN+rVV10 (12 atoms): 135 s on 8 vCPUs (AMD EPYC)."]}